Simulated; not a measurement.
{"formula": "TlAsBr4", "space_group": "C2/c", "property": "electric field gradients and quadrupole couplings", "method": {"name": "r²SCAN+rVV10", "program": "dft", "known_error": "In our tests on 74 crystals, 83 quadrupole couplings of various elements lay typically 10% from the measured ones, and within 25% four times in five, though small ones can be far off."}, "notes": ["The gradients are for atoms at rest. Vzz is the tensor's principal value of largest size. A coupling is the size of eQVzz/h, for the isotope's tabulated quadrupole moment Q (Stone, IAEA, INDC(NDS)-0833, 2021). A site's number counts its element's sites in the structure's order.", "Spin–orbit coupling is left out, which can move the gradients at and beside Tl. In our tests it moved some heavy elements' by next to nothing, and Bi's in Bi₂Se₃ by over half.", "We haven't compared a gradient at Tl with measurement, so the known error doesn't cover it.", "The remaining notes are on the crystal's structure and ground state.", "Without spin–orbit coupling, the gap in r²SCAN+rVV10 of a halide of Tl or Pb is typically about 10% too narrow.", "With spin–orbit coupling a gap in r²SCAN+rVV10 is usually too narrow, so it needn't be nearer the real one than the gap without."], "caution": "The crystal's structure or ground state is in some doubt; see the notes after the results.", "values": {"sites": {"Tl": {"Vzz_1e21_V_per_m2": -7.88, "asymmetry": 0.0}, "As": {"Vzz_1e21_V_per_m2": -6.9, "asymmetry": 0.32, "isotope": "75As", "quadrupole_coupling_size_MHz": 51.9, "highest_NQR_line_MHz": 26.4}, "Br1": {"Vzz_1e21_V_per_m2": 51.1, "asymmetry": 0.16, "Vzz_axis": "towards a neighbouring As", "isotope": "79Br", "quadrupole_coupling_size_MHz": 381, "highest_NQR_line_MHz": 192}, "Br2": {"Vzz_1e21_V_per_m2": 27.1, "asymmetry": 0.3, "Vzz_axis": "towards a neighbouring As", "isotope": "79Br", "quadrupole_coupling_size_MHz": 202, "highest_NQR_line_MHz": 103}}}, "structure": {"cell": {"a": 9.245, "b": 14.707, "c": 6.739, "beta": 121.92}, "sites": [["Tl", "4e", 0, 0.1077, 0.25], ["As", "4e", 0, 0.5856, 0.25], ["Br", "8f", 0.1491, 0.3001, 0.6695], ["Br", "8f", 0.235, 0.4409, 0.2005]], "relaxed_in": "r²SCAN+rVV10", "starting_structure": "a calculated one from the Alexandria database"}, "ground_state": {"method": "r²SCAN+rVV10", "program": "dft", "energy_above_hull_meV_per_atom": 34, "magnetic_order": "none"}, "notes_on_the_results": {"notes": ["By Löwdin's projections, Br1's p orbital along the axis of Vzz holds 1.41 electrons, and the two across it 1.90 each on average; Br2's p orbital along the axis of Vzz holds 1.59 electrons, and the two across it 1.87 each on average. These counts move charge from anions to cations, so they compare only between sites with like neighbours, and to about 0.03 electron. In our tests such counts followed large changes of a gradient, but not always those of about 10%.", "The remaining notes are on the crystal's structure and ground state.", "The crystal's strongest bonds, judged by their lengths, formed layers before its relaxation, and now form a three-dimensional network."]}, "run_times": {"this_property": ["r²SCAN+rVV10 single point with electric field gradients (12 atoms, 105 k-points): 9 s on 16 vCPUs (Intel Xeon).", "r²SCAN+rVV10 single point (12 atoms, 105 k-points): 29 s on 16 vCPUs (Intel Xeon).", "Together these used 10 vCPU-minutes."]}}